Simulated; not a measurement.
{"formula": "Pb3MgNb2O9", "space_group": "Cm", "property": "orbital make-up of the electronic states", "method": {"name": "r²SCAN, with Löwdin's projections of the states", "program": "our DFT code", "known_error": "In our tests on 61 crystals, our DFT code and VASP agreed within 0.05 eV on a centre and 1 point on a share nine times in ten, but another choice of orbitals often changes a share by 10 to 60% of itself, and typically moves a centre by 0.1 eV, or by 0.3 for an early metal's d and 0.7 for a metal's p."}, "notes": ["Our DFT code projects the states on free atoms' orbitals, made orthogonal by Löwdin's method, and our own script averages over energy, so counts and shares are approximate.", "A shell's centre is the mean energy of the middle 80% of its filled states, over all its element's atoms, and its marks are the means around their 10% and 90% points. Its count includes its share of the bonds, so a formally empty shell has one too.", "What a shell has below the lowest energy that is counted, as in the 2s bands of N, O and F, is left out, so its count can be short.", "Energies are from the valence-band top, and states are counted down to −12 eV, or −17 for Pb 6s. A shell may have gaps between its marks, so its centre is a mean and needn't be a level. Weight in a distant band can pull a mark far out, and the centre too.", "The shares of the highest filled and the lowest empty state are means over any states that are degenerate with them. Those within 0.3 eV can differ, since a flatter band nearby can outweigh that state.", "The rest of the states lies in shells that aren't named, such as most elements' outer s, or in no orbital, as between the atoms. Most metals' empty p shells aren't projected on, so their neighbours' counts and shares take in part of that weight.", "These states are calculated without spin–orbit coupling, which would split Pb 6p.", "The remaining notes are on the crystal's structure and ground state.", "The gap in r²SCAN is typically 20 to 30% too narrow, by our tests."], "structure": {"cell": {"a": 5.682, "b": 17.074, "c": 4.186, "beta": 90.5}, "sites": [["Pb", "2a", 0, 0, 0], ["Pb", "4b", 0.0498, 0.3554, 0.9903], ["Mg", "2a", 0.5464, 0, 0.4427], ["Nb", "4b", 0.0597, 0.1691, 0.4614], ["O", "2a", 0.5858, 0, 0.9249], ["O", "4b", 0.0566, 0.1676, 0.9012], ["O", "4b", 0.2919, 0.2544, 0.3874], ["O", "4b", 0.311, 0.0929, 0.3991], ["O", "4b", 0.3245, 0.414, 0.3852]], "relaxed_in": "r²SCAN", "starting_structure": "a calculated one from the Materials Project"}, "values": {"filled_shells": {"Pb 6s": {"electrons_per_atom": 1.8, "centre_eV": -5.55, "lower_mark_eV": -7.4, "upper_mark_eV": -0.8}, "Pb 6p": {"electrons_per_atom": 0.9, "centre_eV": -3.06, "lower_mark_eV": -5.1, "upper_mark_eV": -0.9}, "Nb 4d": {"electrons_per_atom": 2.5, "centre_eV": -4.17, "lower_mark_eV": -6.0, "upper_mark_eV": -2.3}, "O 2p": {"electrons_per_atom": 4.9, "centre_eV": -2.61, "lower_mark_eV": -5.1, "upper_mark_eV": -0.9}}, "shares_within_0.3_eV_of_the_valence_band_top_percent": {"O 2p": 68, "Pb 6s": 22, "Pb 6p": 7, "Nb 4d": 1, "the rest": 2}, "shares_within_0.3_eV_of_the_conduction_band_bottom_percent": {"Nb 4d": 75, "O 2p": 12, "Pb 6p": 11, "the rest": 2}, "shares_of_the_highest_filled_state_percent": {"O 2p": 70, "Pb 6s": 23, "Pb 6p": 6, "the rest": 1}, "shares_of_the_lowest_empty_state_percent": {"Nb 4d": 80, "Pb 6p": 13, "O 2p": 5, "the rest": 2}}, "ground_state": {"method": "r²SCAN", "program": "our DFT code", "energy_above_hull_meV_per_atom": 16, "magnetic_order": "none"}, "run_times": {"this_property": ["Our DFT code, r²SCAN single point with density of states (15 atoms, 150 k-points, 1,573-point k-mesh for the density of states): 3.1 min on 16 vCPUs (Intel Xeon)."]}}